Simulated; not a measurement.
{"formula": "MgV2O6", "space_group": "Amm2", "property": "electronic permittivity and Born charges", "method": {"name": "HSE06 perturbation theory, with the ions held, on the structure from r²SCAN", "program": "dft", "known_error": "In our tests of HSE06 on 19 crystals without moments, the electronic permittivity was typically 2% from the measured one, and at worst 35% too low."}, "notes": ["The indices and the reflectance, at normal incidence, hold well below the gap and above the vibrations, and the polarisability is by Clausius and Mossotti's relation. A single permittivity is a mean over directions, and the single index and the reflectance follow from the mean electronic permittivity. The principal indices are listed lowest first, and the birefringence is their spread.", "Tensors have x along a and y in the plane of a and b, and a Born tensor is that of the atom at its site's listed position, with a row for each direction of the field. An element's sites are numbered in the structure's order.", "The structure's stability wasn't tested in HSE06.", "The remaining notes are on the crystal's structure and ground state.", "In our tests on thirteen oxides of pentavalent V, the gap in r²SCAN was from 13% narrower than the measured one to 30% wider, and more often wider."], "caution": "The crystal's structure or ground state is in some doubt; see the notes after the results.", "values": {"electronic_permittivity": 3.16, "refractive_index": 1.78, "principal_refractive_indices": [1.604, 1.694, 2.013], "birefringence": 0.408, "reflectance_below_the_gap": 0.079, "electronic_polarisability_Å3_per_formula_unit": 13.3, "electronic_permittivity_tensor": [[4.05, 0, 0], [0, 2.57, 0], [0, 0, 2.87]], "born_charges_e": [{"site": "Mg", "mean": 2.4, "tensor": [[1.75, 0, 0], [0, 3.08, 0], [0, 0, 2.38]]}, {"site": "V1", "mean": 4.12, "tensor": [[6.17, 0, 0], [0, 2.63, 0], [0, 0, 3.57]]}, {"site": "V2", "mean": 4.11, "tensor": [[7.22, 0, 0], [0, 2.28, 0], [0, 0, 2.82]]}, {"site": "O1", "mean": -1.59, "tensor": [[-0.63, 0, 0], [0, -0.66, 0], [0, 0, -3.5]]}, {"site": "O2", "mean": -0.96, "tensor": [[-0.55, 0, 0], [0, -0.38, 0], [0, 0, -1.93]]}, {"site": "O3", "mean": -2.02, "tensor": [[-3.49, 0.13, -1.2], [0.14, -1.74, -0.2], [-0.51, -0.18, -0.83]]}]}, "structure": {"cell": {"a": 5.134, "b": 5.42, "c": 9.587}, "sites": [["Mg", "2a", 0, 0, 0], ["V", "2a", 0, 0, 0.3756], ["V", "2b", 0.5, 0, 0.4986], ["O", "2a", 0, 0, 0.205], ["O", "2b", 0.5, 0, 0.6624], ["O", "8f", 0.2426, 0.2228, 0.44]], "relaxed_in": "r²SCAN", "starting_structure": "a calculated one from the Materials Project"}, "ground_state": {"method": "r²SCAN", "program": "dft", "energy_above_hull_meV_per_atom": 81, "magnetic_order": "none"}, "notes_on_the_results": {"notes": ["The remaining notes are on the crystal's structure and ground state.", "The crystal lies 81 meV per atom above another structure of this formula, one built by analogy with a form of NiV₂O₆, in space group C2/c.", "Another structure of this formula, a measured one (COD 1522587) in space group C2/m, lies 68 meV per atom below the crystal."]}, "run_times": {"this_property": ["HSE06 single point (9 atoms, 36 k-points): 7 s on 16 vCPUs (AMD EPYC).", "HSE06 DFPT permittivity and Born charges with their ground state (9 atoms, 36 k-points, further k-points of its own for the field's response): 22 s on 16 vCPUs (AMD EPYC).", "Together these used 7.7 vCPU-minutes."]}}